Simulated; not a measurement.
{"material": "amorphous SiO₂/largely crystalline HfO₂ with an oxide layer of 50% La and 50% Pr", "family": "dipole layers between amorphous silica and largely crystalline hafnia", "design": {"dopant": "Pr", "codopant": "La", "share": 50}, "added_cations_1e14_per_cm2": {"La": 3.63, "Pr": 3.63}, "method": "Learned potentials made this structure. NEP89 quenched the two films, and PET-MAD relaxed them, and then, with every mass set to 25 u, melted the middle of the stack at 5000 K, held it at 3200 K for 4.5 ps, cooled it to 1400 K in 9 ps and then to 100 K, and relaxed it. r²SCAN in our DFT code at 500 eV (PAW, Γ point, dipole correction) then relaxed it for up to 12 steps, towards 0.12 eV/Å. Atoms tagged 0 stayed where the potentials put them, and those tagged 2 moved as one body. The undoped stacks' and crystalline oxides' values were calculated beforehand in our DFT code, with the same PAW files. A threshold shift is the vacuum step of a blank, which is the same stack with a layer of HfO₂, less this stack's. The learned potential is poor for open 4f shells, so it melted La in place of Pr, and only the DFT relaxation tells the two apart. There Pr is trivalent, with its 4f electrons held in the core, so their levels are left out of the gap.", "check_against_measurements": "This method missed its check: for six elements, differences between mean shifts were 0.32 V off, where 0.25 was allowed and predicting no change gives 0.44. That supports a large change's direction, and not its size. The other quantities are unchecked. No measured shift was compared for Pr.", "limits": "There is no silicon channel, gate metal or fixed charge, and the layer was put at the interface by hand. The potentials have no explicit long-range electrostatics. PET-MAD's energies favour large dipoles more than r²SCAN's do, so it probably exaggerates differences between layers. The slab's free faces can set its gap. The melt's height is fixed by an assumed volume for each oxide, which the added thickness mostly repeats.", "note": "This is one small glass. Its step scatters from glass to glass by 0.6 to 1.2 V, depending on the layer, so only the mean of many is a prediction. A state's shares are as our DFT code divides it among the atoms, and another division would give other shares.", "caution": "Some of these results are doubtful; see the notes after them.", "zero_of_the_shifts": "The blank only adds HfO₂ to HfO₂, which should shift nothing, yet its vacuum step lies 0.26 ± 0.05 V from that of the stack with no layer, for an unknown cause. So the zero of these shifts is unsure by about that much, and those from the blank were mostly more negative than the measured ones.", "threshold_shift_of_all_cells_V": {"mean": -0.665, "standard_error": 0.074, "cells": 126, "mean_from_the_stack_with_no_layer": -0.4}, "r2SCAN": {"vacuum_step_hafnia_less_silica_eV": -0.094, "slab_gap_eV": 3.973, "highest_filled_state_shares": {"Si": 0.0, "O": 0.95, "Hf": 0.04, "La": 0.0, "Pr": 0.0}, "lowest_empty_state_shares": {"Si": 0.09, "O": 0.58, "Hf": 0.01, "La": 0.15, "Pr": 0.17}, "threshold_shift_V": -1.738, "largest_force_left_eV_per_angstrom": 0.081, "dopants": {"La": {"effective_coordination_number": 5.47, "oxygen_bond_angstrom": 2.419, "share_of_its_oxygens_on_Si": 0.28, "share_of_its_oxygens_on_Hf": 0.61}, "Pr": {"effective_coordination_number": 5.0, "oxygen_bond_angstrom": 2.386, "share_of_its_oxygens_on_Si": 0.44, "share_of_its_oxygens_on_Hf": 0.38}}, "Si_O_Si_bridges": 44, "oxygens_on_one_Si": 8, "O_O_bonds": 0}, "structure_from_the_learned_potentials": {"cell_angstrom": [10.5, 10.5, 30.0], "elements": "Si O O O O Si O Si O O O O O O O O Si O O O O Si Si O Si Si Si Si O O O O O O O O O Si O O O Si Si O O O Si O Si Si Si Si O O Si O O O O O O O Si Si O O Si Si O Si O O Hf O O O Hf O O Hf O Hf Hf Hf O O O Hf Hf Hf O O O O O O O O O O O Hf O Hf Hf O O O Hf Hf O Hf O Hf O O O O O Hf Hf O O O O O Hf O O O O Hf Hf O Hf O O O O O O O Hf Hf O La Pr O O O O O O La O Pr O Pr O La La O O Pr", "tags": "11111001100110100000000001110111011111111100100110011011011010110000000121211111112121121212121212212222112111111121222221222111221221112222122211111111111111111111", "positions_angstrom": [[1.425, 8.776, 12.91], [5.882, 3.499, 11.123], [7.895, 9.803, 13.205], [1.912, 7.476, 12.017], [4.078, 0.057, 10.599], [8.188, 0.898, 7.026], [1.486, 5.811, 5.377], [2.71, 0.525, 11.321], [9.116, 4.521, 13.829], [5.612, 6.841, 7.373], [10.018, 4.666, 8.636], [8.14, 3.114, 9.973], [7.908, 5.203, 11.588], [2.063, 1.444, 7.997], [8.675, 8.85, 10.664], [3.98, 1.221, 6.048], [5.26, 0.381, 6.619], [0.76, 6.857, 7.692], [5.217, 0.581, 8.219], [10.128, 4.132, 6.13], [8.543, 2.496, 7.352], [6.962, 6.324, 8.172], [1.515, 7.2, 6.286], [6.756, 0.891, 6.214], [4.861, 9.972, 9.328], [1.371, 5.97, 11.619], [9.265, 2.117, 10.615], [8.943, 9.793, 11.983], [9.312, 0.175, 6.052], [2.653, 2.086, 11.735], [10.326, 6.05, 12.11], [1.639, 8.532, 14.466], [3.102, 7.544, 6.5], [10.457, 9.403, 12.508], [5.425, 1.193, 12.597], [2.534, 10.032, 12.617], [6.252, 9.423, 9.99], [8.854, 2.958, 13.394], [1.574, 0.05, 10.271], [10.364, 1.742, 9.475], [6.553, 5.38, 9.437], [5.736, 2.745, 12.563], [1.259, 4.335, 6.09], [4.125, 8.691, 8.634], [1.478, 5.751, 10.014], [7.865, 5.227, 7.306], [2.407, 1.551, 6.366], [8.152, 6.872, 13.576], [8.888, 5.724, 12.749], [0.943, 5.465, 8.513], [9.067, 4.085, 7.385], [7.741, 9.142, 9.364], [2.765, 2.435, 17.041], [0.387, 9.993, 7.916], [7.612, 7.263, 15.107], [9.731, 2.856, 12.005], [1.448, 0.438, 5.671], [8.728, 0.74, 11.244], [4.423, 3.516, 13.21], [7.754, 7.709, 8.605], [2.211, 4.75, 12.322], [8.077, 10.421, 8.371], [7.133, 4.303, 10.5], [2.813, 3.301, 12.866], [0.643, 8.482, 5.733], [5.111, 9.277, 6.294], [0.287, 9.986, 6.293], [4.492, 8.036, 7.178], [2.027, 2.975, 5.633], [0.948, 0.635, 8.917], [1.867, 4.512, 7.593], [2.097, 2.886, 14.233], [8.514, 9.714, 23.085], [8.819, 2.741, 20.88], [4.633, 9.707, 24.571], [6.086, 2.752, 20.777], [10.205, 0.922, 20.423], [0.81, 9.674, 20.668], [1.206, 4.423, 18.68], [2.406, 6.187, 19.169], [6.123, 6.217, 20.804], [4.987, 7.938, 20.551], [0.679, 0.953, 24.182], [2.329, 9.727, 19.217], [7.399, 0.965, 22.802], [8.796, 6.197, 20.91], [6.335, 1.055, 19.064], [5.93, 0.96, 24.195], [7.525, 6.216, 19.326], [3.271, 6.198, 23.091], [3.554, 9.735, 20.956], [1.824, 9.7, 24.609], [6.424, 4.504, 18.969], [4.633, 6.202, 24.572], [3.566, 6.194, 20.921], [1.826, 6.198, 24.609], [2.69, 9.557, 17.169], [7.078, 6.214, 24.623], [1.828, 2.699, 24.608], [0.83, 6.17, 20.577], [4.683, 4.458, 22.607], [0.681, 7.951, 24.186], [4.679, 0.955, 22.61], [0.68, 4.451, 24.185], [2.356, 2.666, 19.15], [3.768, 0.924, 18.955], [4.636, 2.71, 24.564], [1.19, 0.934, 18.922], [7.536, 2.716, 19.256], [10.19, 7.967, 20.446], [3.674, 4.438, 18.964], [4.964, 0.968, 20.576], [0.053, 10.267, 16.201], [10.258, 4.444, 20.393], [9.926, 0.965, 22.598], [3.541, 2.67, 20.91], [9.93, 7.959, 22.602], [4.683, 7.95, 22.613], [9.883, 9.714, 24.556], [5.93, 4.46, 24.197], [8.516, 6.214, 23.09], [3.673, 7.985, 19.062], [7.401, 7.962, 22.805], [7.079, 2.712, 24.617], [7.076, 9.712, 24.614], [6.278, 7.801, 18.818], [4.978, 4.458, 20.499], [6.093, 9.66, 20.625], [2.152, 0.95, 22.794], [9.885, 6.209, 24.564], [8.919, 4.509, 18.823], [8.514, 2.715, 23.086], [3.269, 9.701, 23.092], [8.79, 9.681, 20.91], [7.495, 9.7, 19.126], [7.428, 6.001, 16.115], [9.928, 4.462, 22.601], [2.157, 7.949, 22.801], [7.401, 4.467, 22.806], [2.153, 4.45, 22.796], [8.839, 0.89, 18.927], [9.887, 2.71, 24.558], [5.932, 7.958, 24.2], [3.269, 2.702, 23.087], [0.2, 5.532, 16.078], [5.248, 1.412, 16.998], [2.023, 0.596, 15.542], [9.33, 2.131, 14.663], [0.824, 2.731, 20.595], [8.763, 8.235, 15.686], [8.831, 7.953, 18.905], [7.324, 2.531, 17.121], [4.573, 10.435, 15.252], [4.677, 8.26, 16.85], [6.716, 9.917, 17.195], [0.514, 7.89, 16.502], [6.161, 7.988, 14.894], [8.474, 0.076, 15.649], [7.21, 2.894, 13.287], [2.17, 4.516, 16.128], [8.816, 4.222, 16.343], [2.812, 6.489, 17.09], [1.112, 7.953, 18.846], [5.451, 9.62, 13.284]]}, "structure_after_r2SCAN": {"cell_angstrom": [10.5, 10.5, 30.0], "elements": "Si O O O O Si O Si O O O O O O O O Si O O O O Si Si O Si Si Si Si O O O O O O O O O Si O O O Si Si O O O Si O Si Si Si Si O O Si O O O O O O O Si Si O O Si Si O Si O O Hf O O O Hf O O Hf O Hf Hf Hf O O O Hf Hf Hf O O O O O O O O O O O Hf O Hf Hf O O O Hf Hf O Hf O Hf O O O O O Hf Hf O O O O O Hf O O O O Hf Hf O Hf O O O O O O O Hf Hf O La Pr O O O O O O La O Pr O Pr O La La O O Pr", "tags": "11111001100110100000000001110111011111111100100110011011011010110000000121211111112121121212121212212222112111111121222221222111221221112222122211111111111111111111", "positions_angstrom": [[1.464, 8.791, 12.85], [5.862, 3.567, 11.076], [7.954, 9.887, 13.202], [1.967, 7.52, 11.92], [4.066, 0.027, 10.589], [8.188, 0.898, 7.026], [1.486, 5.811, 5.377], [2.722, 0.568, 11.299], [9.151, 4.545, 13.728], [5.612, 6.841, 7.373], [10.018, 4.666, 8.636], [8.118, 3.113, 9.927], [7.96, 5.247, 11.494], [2.063, 1.444, 7.997], [8.663, 8.851, 10.676], [3.98, 1.221, 6.048], [5.26, 0.381, 6.619], [0.76, 6.857, 7.692], [5.217, 0.581, 8.219], [10.128, 4.132, 6.13], [8.543, 2.496, 7.352], [6.962, 6.324, 8.172], [1.515, 7.2, 6.286], [6.756, 0.891, 6.214], [4.861, 9.972, 9.328], [1.441, 5.999, 11.574], [9.269, 2.133, 10.554], [8.982, 9.818, 11.971], [9.312, 0.175, 6.052], [2.706, 2.145, 11.626], [10.395, 6.062, 12.022], [1.731, 8.491, 14.379], [3.102, 7.544, 6.5], [10.491, 9.399, 12.461], [5.456, 1.23, 12.463], [2.517, 10.107, 12.61], [6.25, 9.421, 9.986], [8.885, 2.985, 13.298], [1.57, 0.071, 10.271], [10.36, 1.76, 9.405], [6.53, 5.389, 9.412], [5.757, 2.772, 12.494], [1.259, 4.335, 6.09], [4.125, 8.691, 8.634], [1.548, 5.743, 9.975], [7.865, 5.227, 7.306], [2.407, 1.551, 6.366], [8.279, 6.94, 13.462], [8.953, 5.752, 12.654], [0.943, 5.465, 8.513], [9.067, 4.085, 7.385], [7.745, 9.142, 9.37], [2.944, 2.323, 16.884], [0.387, 9.993, 7.916], [7.741, 7.312, 14.998], [9.763, 2.889, 11.911], [1.448, 0.438, 5.671], [8.776, 0.742, 11.184], [4.454, 3.53, 13.183], [7.754, 7.709, 8.605], [2.274, 4.79, 12.301], [8.077, 10.421, 8.371], [7.14, 4.323, 10.467], [2.853, 3.315, 12.805], [0.643, 8.482, 5.733], [5.111, 9.277, 6.294], [0.287, 9.986, 6.293], [4.492, 8.036, 7.178], [2.027, 2.975, 5.633], [0.948, 0.635, 8.917], [1.867, 4.512, 7.593], [2.122, 2.824, 14.13], [8.738, 9.593, 22.909], [9.038, 2.601, 20.691], [4.858, 9.586, 24.396], [6.306, 2.652, 20.605], [10.403, 0.807, 20.244], [1.015, 9.562, 20.52], [1.392, 4.31, 18.518], [2.593, 6.094, 19.02], [6.333, 6.092, 20.635], [5.191, 7.816, 20.385], [0.904, 0.832, 24.006], [2.522, 9.62, 19.072], [7.623, 0.844, 22.626], [9.008, 6.082, 20.731], [6.552, 0.937, 18.93], [6.155, 0.839, 24.02], [7.714, 6.103, 19.163], [3.496, 6.077, 22.915], [3.773, 9.624, 20.783], [2.049, 9.579, 24.434], [6.619, 4.384, 18.77], [4.858, 6.081, 24.397], [3.779, 6.075, 20.744], [2.05, 6.076, 24.434], [2.881, 9.46, 17.032], [7.303, 6.093, 24.448], [2.053, 2.578, 24.433], [1.042, 6.061, 20.415], [4.908, 4.337, 22.432], [0.906, 7.83, 24.011], [4.904, 0.834, 22.434], [0.905, 4.329, 24.01], [2.553, 2.556, 19.006], [3.968, 0.82, 18.801], [4.861, 2.589, 24.389], [1.389, 0.829, 18.779], [7.743, 2.595, 19.094], [10.379, 7.858, 20.278], [3.86, 4.335, 18.783], [5.175, 0.852, 20.417], [0.258, 10.248, 16.108], [10.468, 4.331, 20.226], [10.151, 0.844, 22.422], [3.762, 2.564, 20.734], [10.155, 7.838, 22.427], [4.908, 7.829, 22.437], [10.108, 9.593, 24.38], [6.155, 4.339, 24.022], [8.741, 6.093, 22.915], [3.849, 7.869, 18.916], [7.626, 7.841, 22.629], [7.304, 2.59, 24.442], [7.301, 9.59, 24.439], [6.462, 7.69, 18.663], [5.181, 4.342, 20.314], [6.302, 9.536, 20.473], [2.377, 0.829, 22.618], [10.109, 6.087, 24.388], [9.111, 4.391, 18.664], [8.739, 2.594, 22.911], [3.494, 9.58, 22.917], [8.995, 9.562, 20.726], [7.67, 9.567, 18.965], [7.531, 6.042, 15.996], [10.153, 4.341, 22.426], [2.382, 7.828, 22.625], [7.626, 4.346, 22.631], [2.378, 4.329, 22.62], [9.044, 0.736, 18.718], [10.111, 2.589, 24.382], [6.157, 7.836, 24.024], [3.494, 2.581, 22.912], [0.299, 5.504, 15.982], [5.404, 1.303, 16.881], [2.227, 0.534, 15.396], [9.37, 2.142, 14.544], [1.038, 2.627, 20.44], [8.887, 8.277, 15.587], [9.027, 7.833, 18.722], [7.546, 2.368, 16.943], [4.662, 10.386, 15.094], [4.818, 8.137, 16.701], [6.828, 9.822, 17.049], [0.633, 7.869, 16.403], [6.266, 7.968, 14.73], [8.665, 0.152, 15.685], [7.243, 2.95, 13.182], [2.263, 4.434, 16.055], [8.895, 4.239, 16.225], [2.969, 6.409, 16.923], [1.294, 7.857, 18.696], [5.57, 9.625, 13.176]]}, "notes_on_the_results": {"known_limit": "Where our DFT code holds a lanthanide's 4f shell in the core, it uses pslibrary's PAW files with an added f projector. That projector was set by agreement with VASP, so a repeat in VASP isn't wholly independent. "}, "run_times": ["melt and quench of 2 cells with the learned potential PET-MAD, 64 runs (164 atoms): 2,612 to 6,873 s each on 4 vCPUs (AMD EPYC, Intel Xeon).", "r²SCAN relaxation in our DFT code, 126 runs (164 atoms): 172 to 1,145 s each on 16 vCPUs (AMD EPYC, Intel Xeon).", "HSE06 single point in our DFT code, 4 runs (164 atoms): 485 to 807 s each on 16 vCPUs (AMD EPYC, Intel Xeon)."]}